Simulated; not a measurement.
{"formula": "Y2Ti2SiO9", "space_group": "C2/m", "property": "dielectric response", "method": {"name": "r²SCAN perturbation theory, at 0 K", "program": "dft", "known_error": "In our tests against measurements, in r²SCAN, electronic permittivities under 5, in transition metals' compounds, were typically 10% off (4 crystals), and static ones from 20 to 40 were 16% off (20, mostly measured at room temperature)."}, "notes": ["The indices and the reflectance, at normal incidence, hold well below the gap and above the vibrations, and the polarisability is by Clausius and Mossotti's relation. A single permittivity is a mean over directions, and the single index and the reflectance follow from the mean electronic permittivity. The principal indices are listed lowest first, and the birefringence is their spread.", "Tensors have x along a and y in the plane of a and b, and a Born tensor is that of the atom at its site's listed position, with a row for each direction of the field. An element's sites are numbered in the structure's order.", "The listed frequencies are harmonic, at Γ and transverse, with each degenerate set given once, and a negative one is imaginary. Stability away from Γ wasn't calculated.", "The remaining notes are on the crystal's structure and ground state.", "In a wide-gap oxide of Ti, V, Nb, Ta, Mo or W, the gap in r²SCAN is typically 0 to 15% below the measured edge of absorption, by our tests."], "caution": "Some of these results are doubtful; see the notes after them.", "structure": {"cell": {"a": 16.474, "b": 5.674, "c": 7.399, "beta": 111.08}, "sites": [["Y", "4i", 0.1045, 0, 0.6714], ["Y", "4i", 0.2139, 0, 0.3085], ["Ti", "4g", 0, 0.2412, 0], ["Ti", "4i", 0.4165, 0, 0.5454], ["Si", "4i", 0.3313, 0, 0.0046], ["O", "4h", 0, 0.2698, 0.5], ["O", "4i", 0.0112, 0, 0.1815], ["O", "4i", 0.2316, 0, 0.8721], ["O", "4i", 0.3454, 0, 0.2329], ["O", "4i", 0.4794, 0, 0.8119], ["O", "8j", 0.1256, 0.2591, 0.0485], ["O", "8j", 0.1636, 0.2525, 0.4842]], "relaxed_in": "r²SCAN", "starting_structure": "a guess, made by putting other elements into another crystal's structure, and relaxing or resizing it with learned potentials"}, "values": {"static_permittivity": 36.4, "electronic_permittivity": 4.47, "ionic_permittivity": 32.0, "refractive_index": 2.11, "principal_refractive_indices": [2.041, 2.131, 2.169], "birefringence": 0.128, "reflectance_below_the_gap": 0.128, "electronic_polarisability_Å3_per_formula_unit": 20.7, "static_permittivity_tensor": [[28.2, 0, -2.8], [0, 46.1, 0], [-2.8, 0, 35.1]], "electronic_permittivity_tensor": [[4.5, 0, 0.12], [0, 4.71, 0], [0.12, 0, 4.21]], "born_charges_e": [{"site": "Y1", "mean": 4.06, "tensor": [[4.03, 0, 0.5], [0, 4.13, 0], [0.06, 0, 4.02]]}, {"site": "Y2", "mean": 4.12, "tensor": [[4.71, 0, 0.23], [0, 3.84, 0], [0.35, 0, 3.81]]}, {"site": "Ti1", "mean": 5.16, "tensor": [[4.44, 0, 0.16], [0, 6.96, 0], [-0.05, 0, 4.07]]}, {"site": "Ti2", "mean": 5.25, "tensor": [[5.33, 0, 0.25], [0, 4.98, 0], [0.51, 0, 5.43]]}, {"site": "Si", "mean": 3.72, "tensor": [[4.13, 0, -0.11], [0, 3.37, 0], [0.12, 0, 3.66]]}, {"site": "O1", "mean": -2.7, "tensor": [[-3.35, 0, -0.03], [0, -2.97, 0], [0.13, 0, -1.77]]}, {"site": "O2", "mean": -2.4, "tensor": [[-1.45, 0, 0.42], [0, -3.61, 0], [0.47, 0, -2.14]]}, {"site": "O3", "mean": -2.36, "tensor": [[-3.1, 0, -1.16], [0, -1.54, 0], [-1.1, 0, -2.43]]}, {"site": "O4", "mean": -2.26, "tensor": [[-2.07, 0, 0.29], [0, -1.54, 0], [0.22, 0, -3.18]]}, {"site": "O5", "mean": -2.95, "tensor": [[-1.09, 0, -0.09], [0, -3.19, 0], [-0.32, 0, -4.55]]}, {"site": "O6", "mean": -2.25, "tensor": [[-2.97, -0.43, -0.22], [-0.44, -2.12, 0.23], [-0.17, 0.36, -1.66]]}, {"site": "O7", "mean": -2.57, "tensor": [[-2.82, 0.87, -0.01], [1.07, -3.1, -0.08], [-0.03, -0.04, -1.8]]}], "infrared_active_frequencies_cm-1": [63, 74, 99, 118, 120, 146, 161, 200, 204, 220, 228, 249, 254, 269, 284, 315, 336, 337, 355, 364, 371, 402, 420, 423, 437, 463, 509, 514, 524, 533, 561, 585, 641, 655, 710, 838, 868, 948, 1083], "permittivity_that_each_adds": [6.69, 5.58, 3.44, 0.09, 2.33, 0.1, 2.54, 1.52, 0.07, 0.92, 0.1, 1.06, 0.76, 0.14, 0.69, 0.24, 0.32, 0.37, 0.52, 0.7, 0.79, 0.06, 0.76, 0.07, 0.22, 0.03, 0.53, 0.09, 0.19, 0.04, 0.11, 0.35, 0.0, 0.06, 0.16, 0.09, 0.08, 0.06, 0.1], "other_optical_frequencies_cm-1": [-24, 77, 88, 114, 132, 144, 150, 165, 167, 183, 211, 229, 238, 250, 258, 269, 289, 314, 318, 335, 343, 362, 393, 394, 430, 453, 473, 484, 487, 505, 537, 554, 562, 563, 588, 662, 722, 761, 831, 894, 953, 1062], "highest_polar_longitudinal_frequency_cm-1": 1135}, "ground_state": {"method": "r²SCAN", "program": "dft", "energy_above_hull_meV_per_atom": 45, "magnetic_order": "none"}, "notes_on_the_results": {"notes": ["Of the 32.0 that the ions add to the mean permittivity, 6.69 comes from the vibration at 63 cm⁻¹ (kinetic energy 44% Y and 41% O), 5.58 from that at 74 cm⁻¹ (67% O and 24% Y) and 3.44 from that at 99 cm⁻¹ (71% Y, 14% O and 13% Ti).", "The lowest optical vibration's kinetic energy is 43% O, 41% Y and 16% Ti, and the highest one's 70% O and 29% Si.", "The lowest frequency is too near zero to tell whether the crystal would distort, since for such a vibration a real one under 24 cm⁻¹ can't be told from an imaginary one.", "By site, the lowest vibration's kinetic energy is 41% Y1, 23% O4 and 12% Ti1.", "The structure's symmetry forbids piezoelectricity."]}, "run_times": {"this_property": ["r²SCAN DFPT Γ-point phonons, permittivity and Born charges with their ground state (28 atoms, 36 k-points, further k-points of its own for the field's response): 2.1 min on 16 vCPUs (Intel Xeon).", "r²SCAN DFPT Γ-point phonons with their ground state (28 atoms, 120 k-points): 4.4 min on 16 vCPUs (Intel Xeon).", "Together these used 1.7 vCPU-hours."]}}